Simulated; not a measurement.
{"formula": "V2MoO6", "space_group": "P4_2/mnm", "property": "shifts of the vibrations at Γ with pressure", "method": {"name": "harmonic modes at Γ, from force constants by displacements in r²SCAN+U, in cells with 2% less and more volume, with the shape and atoms relaxed, in the same magnetic order", "program": "The DFT code, with our own scripts for the modes and their slopes", "known_error": "In our only test on a metal, Sb, the slope was nearly twice the measured one, while in 14 insulators without moments, half of 62 measured slopes, all under 10 cm⁻¹ per GPa, were met within 0.4."}, "notes": ["A Grüneisen parameter is −d ln ν/d ln V, and a slope is that times the frequency over the bulk modulus, both at zero pressure and 0 K.", "A line whose frequency is imaginary or zero is given no shift.", "In our tests, two codes' Grüneisen parameters differed by up to 0.15 for lines above 170 cm⁻¹, and mostly by up to 0.4 for those from 90 to 150, and none under 90 was compared. For a line near 90 cm⁻¹ that pressure softens fast, they were −5.9 and −4.4.", "The magnetic order lowers the symmetry, and so splits some lines. Their means are given.", "A negative frequency is an imaginary one.", "The k-points can move a metal's low modes far: in our tests a denser mesh raised one by half in one metal, and made a large imaginary one real in another.", "The remaining notes are on the crystal's structure and ground state.", "r²SCAN+U can choose the wrong magnetic order, or give one to a crystal that really has none.", "A U can give moments to a compound with one d electron that really has none, as it does the metal SrVO₃, and VO₂, whose ions really pair."], "caution": "Some of these results are doubtful; see the notes after them.", "values": {"highest_mode_slope_cm-1_per_GPa": null, "highest_mode_gruneisen_parameter": null, "least_gruneisen_parameter_of_modes_from_50_cm-1": null, "modes": [{"frequency_cm-1": -320, "symmetry": "Eg", "allowed_in": "Raman", "gruneisen_parameter": null, "slope_cm-1_per_GPa": null, "kinetic_energy_and_motion": "V 57%, O 43%; stretches V–O"}, {"frequency_cm-1": 112, "symmetry": "Eu", "allowed_in": "infrared", "gruneisen_parameter": null, "slope_cm-1_per_GPa": null, "kinetic_energy_and_motion": "Mo 73%, V 25%"}, {"frequency_cm-1": 136, "symmetry": "B1u", "allowed_in": "neither Raman nor infrared", "gruneisen_parameter": null, "slope_cm-1_per_GPa": null, "kinetic_energy_and_motion": "Mo 47%, V 43%"}, {"frequency_cm-1": 161, "symmetry": "B1g", "allowed_in": "Raman", "gruneisen_parameter": null, "slope_cm-1_per_GPa": null, "kinetic_energy_and_motion": "O 100%"}, {"frequency_cm-1": 186, "symmetry": "A2u", "allowed_in": "infrared", "gruneisen_parameter": null, "slope_cm-1_per_GPa": null, "kinetic_energy_and_motion": "O 67%, V 23%; stretches V–O"}, {"frequency_cm-1": 197, "symmetry": "Eg", "allowed_in": "Raman", "gruneisen_parameter": null, "slope_cm-1_per_GPa": null, "kinetic_energy_and_motion": "V 67%, O 33%"}, {"frequency_cm-1": 226, "symmetry": "B2g", "allowed_in": "Raman", "gruneisen_parameter": null, "slope_cm-1_per_GPa": null, "kinetic_energy_and_motion": "O 53%, V 47%; stretches V–O"}, {"frequency_cm-1": 245, "symmetry": "A1u", "allowed_in": "neither Raman nor infrared", "gruneisen_parameter": null, "slope_cm-1_per_GPa": null, "kinetic_energy_and_motion": "O 100%"}, {"frequency_cm-1": 246, "symmetry": "A2g", "allowed_in": "neither Raman nor infrared", "gruneisen_parameter": null, "slope_cm-1_per_GPa": null, "kinetic_energy_and_motion": "O 100%"}, {"frequency_cm-1": 266, "symmetry": "Eu", "allowed_in": "infrared", "gruneisen_parameter": null, "slope_cm-1_per_GPa": null, "kinetic_energy_and_motion": "Mo 56%, O 38%"}, {"frequency_cm-1": 276, "symmetry": "Eu", "allowed_in": "infrared", "gruneisen_parameter": null, "slope_cm-1_per_GPa": null, "kinetic_energy_and_motion": "O 52%, V 46%; stretches V–O"}, {"frequency_cm-1": 291, "symmetry": "B1u", "allowed_in": "neither Raman nor infrared", "gruneisen_parameter": null, "slope_cm-1_per_GPa": null, "kinetic_energy_and_motion": "Mo 40%, V 39%, O 21%"}, {"frequency_cm-1": 298, "symmetry": "Eu", "allowed_in": "infrared", "gruneisen_parameter": null, "slope_cm-1_per_GPa": null, "kinetic_energy_and_motion": "O 78%"}, {"frequency_cm-1": 323, "symmetry": "Eg", "allowed_in": "Raman", "gruneisen_parameter": null, "slope_cm-1_per_GPa": null, "kinetic_energy_and_motion": "V 53%, O 47%"}, {"frequency_cm-1": 330, "symmetry": "A2u", "allowed_in": "infrared", "gruneisen_parameter": null, "slope_cm-1_per_GPa": null, "kinetic_energy_and_motion": "Mo 53%, V 42%"}, {"frequency_cm-1": 343, "symmetry": "B2g", "allowed_in": "Raman", "gruneisen_parameter": null, "slope_cm-1_per_GPa": null, "kinetic_energy_and_motion": "V 50%, O 50%"}, {"frequency_cm-1": 348, "symmetry": "A1g", "allowed_in": "Raman", "gruneisen_parameter": null, "slope_cm-1_per_GPa": null, "kinetic_energy_and_motion": "V 98%; stretches V–O"}, {"frequency_cm-1": 355, "symmetry": "B1u", "allowed_in": "neither Raman nor infrared", "gruneisen_parameter": null, "slope_cm-1_per_GPa": null, "kinetic_energy_and_motion": "O 79%, V 16%; stretches V–O"}, {"frequency_cm-1": 371, "symmetry": "Eu", "allowed_in": "infrared", "gruneisen_parameter": null, "slope_cm-1_per_GPa": null, "kinetic_energy_and_motion": "V 60%, O 23%, Mo 17%"}, {"frequency_cm-1": 380, "symmetry": "B1g", "allowed_in": "Raman", "gruneisen_parameter": null, "slope_cm-1_per_GPa": null, "kinetic_energy_and_motion": "O 100%"}, {"frequency_cm-1": 393, "symmetry": "B2u", "allowed_in": "neither Raman nor infrared", "gruneisen_parameter": null, "slope_cm-1_per_GPa": null, "kinetic_energy_and_motion": "O 100%"}, {"frequency_cm-1": 394, "symmetry": "Eg", "allowed_in": "Raman", "gruneisen_parameter": null, "slope_cm-1_per_GPa": null, "kinetic_energy_and_motion": "O 85%; stretches V–O"}, {"frequency_cm-1": 435, "symmetry": "Eu", "allowed_in": "infrared", "gruneisen_parameter": null, "slope_cm-1_per_GPa": null, "kinetic_energy_and_motion": "O 89%; stretches Mo–O"}, {"frequency_cm-1": 437, "symmetry": "A2g", "allowed_in": "neither Raman nor infrared", "gruneisen_parameter": null, "slope_cm-1_per_GPa": null, "kinetic_energy_and_motion": "O 100%"}, {"frequency_cm-1": 460, "symmetry": "B1u", "allowed_in": "neither Raman nor infrared", "gruneisen_parameter": null, "slope_cm-1_per_GPa": null, "kinetic_energy_and_motion": "O 91%; stretches V–O and Mo–O"}, {"frequency_cm-1": 460, "symmetry": "A1g", "allowed_in": "Raman", "gruneisen_parameter": null, "slope_cm-1_per_GPa": null, "kinetic_energy_and_motion": "O 100%; stretches V–O"}, {"frequency_cm-1": 464, "symmetry": "Eg", "allowed_in": "Raman", "gruneisen_parameter": null, "slope_cm-1_per_GPa": null, "kinetic_energy_and_motion": "O 97%; stretches V–O"}, {"frequency_cm-1": 468, "symmetry": "A2u", "allowed_in": "infrared", "gruneisen_parameter": null, "slope_cm-1_per_GPa": null, "kinetic_energy_and_motion": "O 96%; stretches V–O and Mo–O"}, {"frequency_cm-1": 473, "symmetry": "Eg", "allowed_in": "Raman", "gruneisen_parameter": null, "slope_cm-1_per_GPa": null, "kinetic_energy_and_motion": "O 95%"}, {"frequency_cm-1": 490, "symmetry": "Eu", "allowed_in": "infrared", "gruneisen_parameter": null, "slope_cm-1_per_GPa": null, "kinetic_energy_and_motion": "O 91%; stretches V–O"}, {"frequency_cm-1": 518, "symmetry": "Eu", "allowed_in": "infrared", "gruneisen_parameter": null, "slope_cm-1_per_GPa": null, "kinetic_energy_and_motion": "O 94%; stretches Mo–O and V–O"}, {"frequency_cm-1": 536, "symmetry": "B1u", "allowed_in": "neither Raman nor infrared", "gruneisen_parameter": null, "slope_cm-1_per_GPa": null, "kinetic_energy_and_motion": "O 100%; stretches V–O"}, {"frequency_cm-1": 588, "symmetry": "A1g", "allowed_in": "Raman", "gruneisen_parameter": null, "slope_cm-1_per_GPa": null, "kinetic_energy_and_motion": "O 100%; stretches Mo–O and V–O"}, {"frequency_cm-1": 589, "symmetry": "B2g", "allowed_in": "Raman", "gruneisen_parameter": null, "slope_cm-1_per_GPa": null, "kinetic_energy_and_motion": "O 98%; stretches Mo–O and V–O"}, {"frequency_cm-1": 609, "symmetry": "A2u", "allowed_in": "infrared", "gruneisen_parameter": null, "slope_cm-1_per_GPa": null, "kinetic_energy_and_motion": "O 100%; stretches V–O"}, {"frequency_cm-1": 640, "symmetry": "A1g", "allowed_in": "Raman", "gruneisen_parameter": null, "slope_cm-1_per_GPa": null, "kinetic_energy_and_motion": "O 98%; stretches Mo–O"}, {"frequency_cm-1": 694, "symmetry": "B2g", "allowed_in": "Raman", "gruneisen_parameter": null, "slope_cm-1_per_GPa": null, "kinetic_energy_and_motion": "O 99%; stretches V–O"}], "bulk_modulus_GPa": 252, "percent_change_of_axes_for_1_percent_of_volume": {"a": 0.38, "c": 0.25}}, "structure": {"cell": {"a": 4.527, "c": 9.125}, "sites": [["V", "4e", 0, 0, 0.334], ["Mo", "2a", 0, 0, 0], ["O", "4f", 0.304, 0.304, 0], ["O", "8j", 0.2991, 0.2991, 0.3311]], "relaxed_in": "r²SCAN+U (U = 1 eV on V and 2.7 eV on Mo)", "starting_structure": "a guess, made by putting other elements into another crystal's structure, and relaxing or resizing it with learned potentials"}, "ground_state": {"method": "r²SCAN+U", "program": "dft", "energy_above_hull_meV_per_atom": 11, "magnetic_order": "ferromagnetic"}, "notes_on_the_results": {"notes": ["In frozen waves, with the same functional and other k-points, the mode nearest to the one at 320i cm⁻¹ lies at 347i, so that frequency is doubtful.", "In frozen waves, with the same functional and other k-points, the mode nearest to the one at 226 cm⁻¹ lies at 211, so that frequency is doubtful.", "If it's really a metal, free electrons largely hide the infrared lines.", "An imaginary frequency means that in r²SCAN+U the crystal would distort along that vibration. Moving the atoms along the vibration at 320i cm⁻¹ would lower the space group to P2_1/c or C2/m, or further, depending on how its components are combined.", "No shift counts as a value, since the structure is unstable as calculated.", "Its harmonic spectrum, by frozen waves, has a mode of 386i cm⁻¹ at Γ, so the crystal may distort at 0 K, and all of this is for the undistorted structure. With a Hubbard U, so large an imaginary mode, beside unusually noisy force constants, may mean that the electrons' calculated state is itself unstable, or nearly so, to an order of charges or orbitals that its cell or symmetry leaves out. It then doesn't show that the real crystal distorts. The numbers here are for that same state, and may be far off. r²SCAN can invent an imaginary mode in a magnetic metal: in our test it gave a stable ferromagnet (hcp Co) a large one, in two programs.", "The remaining notes are on the crystal's structure and ground state.", "The gap depends on the magnetic order: on the k-points of the final runs in r²SCAN+U, an order with opposed spins at +13.8 meV per V or Mo atom has a gap of about 0.3 eV, where the given order has none.", "The crystal comes out as a metal with its U, which suits insulators: a U favours moments, and an order of charges or orbitals that would open a gap can be missed."]}, "run_times": {"this_property": ["r²SCAN+U relaxation in a fixed cell, 6 runs (18 atoms, 486 k-points, spin-polarised): from 54 s (4 steps) to 88 s (5 steps) on 16 vCPUs (AMD EPYC), summing to 6.8 min.", "r²SCAN+U finite-difference Γ-point phonons with their ground state, 3 runs (18 atoms, 486 k-points, spin-polarised): 57 to 78 min each on 16 vCPUs (Intel Xeon), summing to 3.4 h.", "Together these used 57 vCPU-hours."]}}